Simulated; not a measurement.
{"formula": "Co3Pt", "space_group": "Pmmn", "property": "relaxed structure and formation energy", "method": {"name": "r²SCAN", "program": "dft", "known_error": "On magnetic metals in our tests, it missed measured formation enthalpies by 0.08 eV per atom and volumes by 2% on average. Its competing phases and elements may have used one too. Put on one zero, their energies agreed within 0.13 meV per atom in nine of ten, but about one magnetic run in fifty ended in another state."}, "notes": ["A learned potential took the relaxation's first steps, and DFT finished it. No distortion of lower symmetry was looked for, except any that an order of spins or orbitals brings, so the crystal may be unstable against one.", "The values with spin–orbit coupling rest on a further run, with no atom moved and the spins started along c. All the others leave it out.", "The hull is built from a list of measured and predicted phases of these elements, in the same method. Most of those were relaxed by a learned potential and then loosely by DFT, which in a few left the potential's cell as it was.", "In our tests the cohesive energies of 22 transition metals missed by 0.4 eV per atom on average, and a compound carries its elements' errors in proportion.", "The states at the Fermi level are averaged over about 0.1 eV.", "A label such as Co1 counts that element's sites, in the structure's order.", "The formation energy is relative to ferromagnetic fcc Co (lower in r²SCAN than its usual form) and fcc Pt.", "r²SCAN puts the magnetic metals Cr, Fe and Co too low in energy beside many of their compounds, so one that has been made can seem unstable, most of all where that element is among its competing phases. In our tests, the formation energies of CoSb, Co₂P, Zr₂Co, HfCo₂, FeGe, FeSi and Cr₃Si lay about 0.1 to 0.2 eV per atom above measured ones, but those of Pt's alloys with Cr or Fe (CrPt₃, FePt, FePt₃ and Fe₃Pt) lay about as far below.", "r²SCAN can give a metal moments that are too large, or that the real one lacks, and can choose the wrong order."], "caution": "Some of these results are doubtful; see the notes after them.", "values": {"formation_energy_eV_per_atom": -0.096, "energy_above_hull_meV_per_atom": 21, "cohesive_energy_eV_per_atom": 5.06, "band_gap_eV": 0.0, "states_at_fermi_level_per_eV_per_atom": 0.51, "unenhanced_sommerfeld_coefficient_mJ_per_K2_per_mol_of_atoms": 1.2, "density_g_per_cm3": 12.87, "volume_Å3_per_atom": 11.99, "magnetic_order": "ferromagnetic", "kind_of_order_is_decided_in_this_method": true, "net_moment_μB_per_formula_unit": 6.03, "formation_energy_with_spin_orbit_eV_per_atom": -0.092, "band_gap_with_spin_orbit_eV": 0.0, "states_at_fermi_level_with_spin_orbit_per_eV_per_atom": 0.56, "dimensions_of_bonding": 3, "is_polar": false, "nearest_neighbours_Å": {"Co–Co": 2.47, "Co–Pt": 2.57}, "neighbours": {"Co1": "8 Co (2 at 2.47, 4 at 2.52 and 2 at 2.73 Å) and 4 Pt (2 at 2.59 and 2 at 2.60 Å) [anticuboctahedron]", "Co2": "8 Co at 2.47 to 2.73 Å and 4 Pt (2 at 2.57, 1 at 2.58 and 1 at 2.60 Å) [anticuboctahedron]", "Pt": "12 Co at 2.57 to 2.60 Å [anticuboctahedron]"}, "shortest_distances_of_other_pairs_Å": {"Pt–Pt": 3.61}, "lowest_mixture_of_other_formulas": [{"formula": "CoPt", "space_group": "P4/mmm", "share_of_atoms": 0.5, "formation_energy_eV_per_atom": -0.136, "structure_is_from": "the Materials Project"}, {"formula": "Co", "share_of_atoms": 0.5}], "energy_above_that_mixture_meV_per_atom": -28}, "structure": {"origin_choice": 2, "cell": {"a": 4.118, "b": 5.183, "c": 4.495}, "sites": [["Co", "2a", 0.25, 0.25, 0.1904], ["Co", "4e", 0.25, 0.5026, 0.6573], ["Pt", "2b", 0.25, 0.75, 0.1605]], "relaxed_in": "r²SCAN", "before_relaxation": {"source": "a calculated one from the Alexandria database", "space_group": "Pmmn", "origin_choice": 2, "cell": {"a": 4.162, "b": 5.196, "c": 4.52}, "sites": [["Co", "2a", 0.25, 0.25, 0.1853], ["Co", "4e", 0.25, 0.5017, 0.6583], ["Pt", "2b", 0.25, 0.75, 0.1618]]}}, "notes_on_the_results": {"notes": ["The crystal lies 21 meV per atom above another structure of this formula, one from the Materials Project in space group P6_3/mmc. That structure has a formation energy of −0.117 eV per atom and 12.0 Å³ per atom, and is listed with 8 atoms in its primitive cell. On its own mesh of k-points, that structure's gap is zero in r²SCAN."]}, "run_times": {"relaxation_and_ground_state": ["The learned potential PET-OMat, first guess at the structure, which DFT may not use (8 atoms): 7 s on 4 vCPUs (Intel Xeon).", "r²SCAN single point, 9 runs (8 atoms): from 10 s (96 k-points, spin-polarised) to 47 s (480 k-points, spin-polarised, light settings) on 4 vCPUs (AMD EPYC), summing to 4.1 min.", "r²SCAN single point, 15 runs (spin-polarised): from 7 s (16 atoms, 252 k-points, light settings) to 43 s (16 atoms, 245 k-points, light settings) on 16 vCPUs (AMD EPYC), summing to 4.8 min.", "r²SCAN relaxation, 3 runs (spin-polarised): from 17 s (8 atoms, 420 k-points, 5 steps) to 37 s (8 atoms, 420 k-points, 8 steps) on 16 vCPUs (AMD EPYC), summing to 88 s.", "r²SCAN single point, 2 runs (8 atoms, 480 k-points, spin-polarised, light settings): 39 to 95 s each on 4 vCPUs (AMD EPYC).", "r²SCAN single point with band energies (8 atoms, 882 k-points, bands at 374 k-points, spin-polarised): 21 s on 16 vCPUs (AMD EPYC).", "r²SCAN single point with density of states (8 atoms, 216 k-points, 1,728-point k-mesh for the density of states, spin-polarised): 11 s on 16 vCPUs (AMD EPYC).", "r²SCAN+SOC single point with density of states (8 atoms, 216 k-points, 1,728-point k-mesh for the density of states): 2.1 min on 16 vCPUs (AMD EPYC).", "Together these used 2.8 vCPU-hours."]}}